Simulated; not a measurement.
{"formula": "SrRhGa6", "space_group": "P4/mmm", "property": "relaxed structure and formation energy", "method": {"name": "r²SCAN", "program": "dft", "known_error": "On alloys and other crystals with few anions or none in our tests, it missed measured formation enthalpies by 0.05 eV per atom and volumes by 1.5% on average. Its competing phases and elements may have used one too. Put on one zero, their energies agreed within 0.13 meV per atom in nine of ten, but about one magnetic run in fifty ended in another state."}, "notes": ["A learned potential took the relaxation's first steps, and DFT finished it. No distortion of lower symmetry was looked for, except any that an order of spins or orbitals brings, so the crystal may be unstable against one.", "The hull is built from a list of measured and predicted phases of these elements, in the same method. Most of those were relaxed by a learned potential and then loosely by DFT, which in a few left the potential's cell as it was.", "In our tests the cohesive energies of 22 transition metals missed by 0.4 eV per atom on average, and a compound carries its elements' errors in proportion.", "The states at the Fermi level are averaged over about 0.1 eV.", "A label such as Ga1 counts that element's sites, in the structure's order.", "Our list of phases has no other structure of this formula, so none was compared."], "values": {"formation_energy_eV_per_atom": -0.498, "energy_above_hull_meV_per_atom": 18, "cohesive_energy_eV_per_atom": 3.53, "band_gap_eV": 0.0, "states_at_fermi_level_per_eV_per_atom": 0.33, "unenhanced_sommerfeld_coefficient_mJ_per_K2_per_mol_of_atoms": 0.77, "density_g_per_cm3": 6.62, "volume_Å3_per_atom": 19.09, "magnetic_order": "none", "dimensions_of_bonding": 3, "is_polar": false, "nearest_neighbours_Å": {"Ga–Ga": 2.48, "Rh–Ga": 2.55, "Sr–Ga": 3.29}, "neighbours": {"Sr": "16 Ga (8 at 3.29 and 8 at 3.49 Å)", "Rh": "8 Ga at 2.55 Å [cube]", "Ga1": "5 Ga (1 at 2.48 and 4 at 2.63 Å) and 4 Sr at 3.29 Å", "Ga2": "2 Rh at 2.55 Å, 7 Ga (2 at 2.63, 1 at 2.71 and 4 at 3.05 Å) and 2 Sr at 3.49 Å"}, "lowest_mixture_of_other_formulas": [{"formula": "SrGa4", "space_group": "I4/mmm", "share_of_atoms": 0.625, "formation_energy_eV_per_atom": -0.479, "structure_is_from": "the Materials Project"}, {"formula": "RhGa2", "space_group": "Pnma", "share_of_atoms": 0.375, "formation_energy_eV_per_atom": -0.578, "structure_is_from": "OQMD"}], "energy_above_that_mixture_meV_per_atom": 18}, "structure": {"cell": {"a": 4.316, "c": 8.2}, "sites": [["Sr", "1a", 0, 0, 0], ["Rh", "1b", 0, 0, 0.5], ["Ga", "2h", 0.5, 0.5, 0.1511], ["Ga", "4i", 0, 0.5, 0.335]], "relaxed_in": "r²SCAN", "before_relaxation": {"source": "a calculated one from the Alexandria database", "space_group": "P4/mmm", "cell": {"a": 4.367, "c": 8.267}, "sites": [["Sr", "1a", 0, 0, 0], ["Rh", "1b", 0, 0, 0.5], ["Ga", "2h", 0.5, 0.5, 0.1501], ["Ga", "4i", 0, 0.5, 0.3334]]}}, "notes_on_the_results": {"notes": ["The formation energy is relative to fcc Sr (ferromagnetic in r²SCAN, unlike the real metal; the moments lower it by about 8 meV per atom), fcc Rh and α-Ga.", "The relaxed crystal is itself among the listed phases, one from Alexandria.", "No moments survive from a start with parallel spins."]}, "run_times": {"relaxation_and_ground_state": ["The learned potential PET-MAD, first guess at the structure, which DFT may not use (8 atoms): 12 s on 4 vCPUs (AMD EPYC).", "r²SCAN single point, 4 runs (8 atoms): from 9 s (64 k-points, spin-polarised) to 22 s (576 k-points) on 4 vCPUs (AMD EPYC), summing to 54 s.", "r²SCAN relaxation (8 atoms, 294 k-points, 5 steps): 19 s on 4 vCPUs (AMD EPYC).", "r²SCAN relaxation (8 atoms, 576 k-points, 5 steps): 12 s on 16 vCPUs (AMD EPYC).", "r²SCAN single point with band energies (8 atoms, 294 k-points, bands at 158 k-points): 21 s on 4 vCPUs (AMD EPYC).", "Together these used 10 vCPU-minutes."]}}